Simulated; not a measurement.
{"formula": "YSc3O6", "space_group": "Ia-3", "property": "band gap", "method": {"name": "HSE06, without phonons or spin–orbit coupling, but for the values that name the coupling", "program": "dft"}, "structure": {"cell": {"a": 10.032}, "sites": [["Y", "8a", 0, 0, 0], ["Sc", "24d", 0.2804, 0, 0.25], ["O", "48e", 0.1022, 0.1484, 0.6318]], "relaxed_in": "r²SCAN", "starting_structure": "an ordered model of a disordered alloy, made by putting other elements into a structure from the Materials Project or the Crystallography Open Database and relaxing it with the learned potential PET-OMat"}, "values": {"band_gap_eV": 5.41, "gap_type": "indirect", "valence_top_at": "H", "conduction_bottom_at": "Γ", "least_direct_gap_eV": 5.47, "least_direct_gap_at": "Γ", "band_gap_with_spin_orbit_eV": 5.41}, "ground_state": {"method": "r²SCAN", "program": "dft", "energy_above_hull_meV_per_atom": 33, "band_gap_eV": 4.18, "magnetic_order": "none"}, "notes_on_the_results": {"notes": ["Spin–orbit coupling doesn't change the gap in r²SCAN on this structure, and so is taken not to change HSE06's."], "on_the_method": {"known_error": "In our tests on crystals other than halides to which it gave 4 to 6 eV, HSE06 missed 14 measured band gaps by 0.4 eV on average, nearly always too narrow, and 28 edges of absorption by as much, either way."}}, "run_times": {"this_property": ["HSE06 single point with band energies (40 atoms, 3×3×3 k-mesh, bands at 4 k-points): 72 s on 16 vCPUs (AMD EPYC).", "r²SCAN+SOC single point with band energies (40 atoms, 3×3×3 k-mesh, with a search for the band edges over many further k-points): 25 s on 16 vCPUs (AMD EPYC).", "Together these used 26 vCPU-minutes.", "Of these, the runs added for a study of the band edges with spin–orbit coupling (methods run: r²SCAN+SOC) used 6.7 vCPU-minutes.", "A calculation may also rest on runs that weren't added for it."]}}